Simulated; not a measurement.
{"formula": "Rb3Ta2AsS11", "space_group": "Cc", "property": "relaxed structure and ground state", "method": {"name": "PBE+D3", "program": "dft", "in_general": "The crystal is relaxed with density functional theory in a plane-wave PAW code, using PBE+D3, with spin. That is PBE, a GGA functional, with the D3(BJ) correction for dispersion forces. DFT starts from a learned potential's guess (PET-MAD or PET-OMat) where that lies near the starting structure, and from the starting structure too where the guess goes far. A few collinear magnetic orders are tried wherever a moment survives, and the relaxation keeps the starting symmetry unless such an order lowers it. All this is at 0 K, for perfectly ordered crystals, without zero-point energy, spin–orbit coupling or a Hubbard U."}, "structure": {"cell": {"a": 14.454, "b": 12.804, "c": 9.526, "beta": 98.98}, "sites": [["Rb", "4a", 0, 0.0666, 0], ["Rb", "4a", 0.116, 0.419, 0.7558], ["Rb", "4a", 0.2472, 0.0782, 0.668], ["Ta", "4a", 0.2002, 0.2308, 0.2756], ["Ta", "4a", 0.3843, 0.2945, 0.0874], ["As", "4a", 0.466, 0.1596, 0.8237], ["S", "4a", 0.0322, 0.1672, 0.6776], ["S", "4a", 0.0958, 0.3063, 0.0728], ["S", "4a", 0.1177, 0.3427, 0.429], ["S", "4a", 0.1323, 0.0826, 0.3299], ["S", "4a", 0.2033, 0.2101, 0.0176], ["S", "4a", 0.2975, 0.4587, 0.0343], ["S", "4a", 0.3047, 0.4061, 0.2425], ["S", "4a", 0.3322, 0.2518, 0.4727], ["S", "4a", 0.3667, 0.168, 0.2991], ["S", "4a", 0.4002, 0.3187, 0.833], ["S", "4a", 0.3973, 0.1048, 0.0145]], "relaxed_in": "PBE+D3", "starting_structure": "a measured one from the Crystallography Open Database", "before_relaxation": {"space_group": "Cc", "cell": {"a": 14.44, "b": 12.801, "c": 9.569, "beta": 99.29}, "sites": [["Rb", "4a", 0, 0.0663, 0], ["Rb", "4a", 0.1193, 0.4194, 0.7569], ["Rb", "4a", 0.2507, 0.0773, 0.6703], ["Ta", "4a", 0.2014, 0.2295, 0.277], ["Ta", "4a", 0.3872, 0.2915, 0.0916], ["As", "4a", 0.4683, 0.1561, 0.8298], ["S", "4a", 0.0332, 0.1669, 0.6801], ["S", "4a", 0.0978, 0.3037, 0.073], ["S", "4a", 0.1197, 0.3425, 0.4296], ["S", "4a", 0.1335, 0.0831, 0.33], ["S", "4a", 0.2045, 0.2077, 0.0213], ["S", "4a", 0.3, 0.4543, 0.0349], ["S", "4a", 0.306, 0.4042, 0.241], ["S", "4a", 0.3334, 0.2501, 0.4741], ["S", "4a", 0.3675, 0.1667, 0.303], ["S", "4a", 0.4019, 0.3134, 0.838], ["S", "4a", 0.4046, 0.1026, 0.0206]]}}, "values": {"volume_Å3_per_atom": 25.61, "density_g_per_cm3": 3.99, "formation_energy_eV_per_atom": -0.885, "band_gap_eV": 1.8, "least_direct_gap_eV": 1.88, "magnetic_order": "none"}, "measured": ["Measured at 100 K: a = 14.440 Å, b = 12.801 Å, c = 9.569 Å and β = 99.29° (Bera et al., Journal of the American Chemical Society, 2008; COD 4101694). The relaxed volume is 0.2% smaller. In the measured cell, the relaxed fractional coordinates put every atom within 0.09 Å of its measured place."], "notes_on_the_results": {"notes": ["Relaxed Rb₃Ta₂AsS₁₁: space group Cc, 34 atoms in the primitive cell, 25.61 Å³ per atom, 3.99 g/cm³", "Neighbours: Rb1 has 11 S at 3.30 to 3.97 Å [1 more S at 4.22 Å]. Rb2 has 11 S at 3.27 to 3.94 Å and 1 As at 3.88 Å [1 more S at 4.26 Å]. Rb3 has 10 S at 3.19 to 3.97 Å and 1 As at 3.44 Å [2 more S at 4.31 to 4.34 Å]. Ta1 has 7 S at 2.23 to 2.75 Å [distorted TaS₇ pentagonal bipyramid]. Ta2 has 7 S at 2.23 to 2.81 Å [distorted TaS₇ pentagonal bipyramid]. As has 3 S (1 at 2.26, 1 at 2.27 and 1 at 2.31 Å) and 2 Rb at 3.44 and 3.88 Å. S1 and S4 have 1 Ta at 2.23 Å and 4 Rb at 3.19 to 3.48 Å. S2 has 1 S at 2.11 Å, 1 Ta at 2.46 Å (S–S–Ta 65°) and 3 Rb (1 at 3.39, 1 at 3.40 and 1 at 3.92 Å). S3 has 1 As at 2.27 Å, 1 Ta at 2.48 Å (As–S–Ta 105°) and 2 Rb at 3.27 and 3.47 Å. S5 has 1 S at 2.11 Å, 2 Ta at 2.48 and 2.81 Å and 4 Rb at 3.45 to 3.97 Å. S6 and S8 have 1 S at 2.08 to 2.10 Å, 1 Ta at 2.46 to 2.47 Å (S–S–Ta 65 to 66°) and 2 Rb at 3.26 to 3.47 Å. S7 and S9 have 1 S at 2.08 to 2.10 Å, 2 Ta at 2.47 to 2.75 Å and 2 Rb at 3.46 to 3.85 Å. S10 and S11 have 1 As at 2.26 to 2.31 Å, 1 Ta at 2.49 to 2.54 Å (As–S–Ta 89 to 92°) and 3 Rb at 3.62 to 3.97 Å. The shortest Ta–Ta distance is 3.53 Å.", "Formation energy: −0.885 eV per atom, from bcc Rb (space group Im-3m), bcc Ta (space group Im-3m), grey As (space group R-3m) and orthorhombic S₈ (space group Fddd).", "Magnetism: no moments survive from a start with parallel spins.", "Band gap (PBE+D3): 1.80 eV, indirect, from Γ to a point near k = (0.85, 0, −0.58). The least direct gap is 1.88 eV, at a point near k = (0.69, 0.07, 0.39). Here k is in the reciprocal axes of the conventional cell."]}, "run_times": {"this_calculation": ["The learned potential PET-MAD, first guess at the structure, which DFT may not use (34 atoms): 19 s on 4 vCPUs (AMD EPYC).", "PBE+D3 single point (34 atoms, 12 k-points, spin-polarised): 36 s on 4 vCPUs (AMD EPYC).", "PBE+D3 single point (34 atoms, 48 k-points): 17 s on 16 vCPUs (AMD EPYC).", "PBE+D3 relaxation (34 atoms, 12 k-points, 8 steps): 15 s on 16 vCPUs (AMD EPYC).", "PBE+D3 single point with band energies, 3 runs (34 atoms, 12 k-points): from 25 s (bands at 45 k-points) to 36 s (bands at 59 k-points) on 16 vCPUs (AMD EPYC), summing to 95 s.", "s-dftd3, D3 dispersion energies at several volumes (34 atoms): 1 s on 4 vCPUs (Intel Xeon).", "Together these used 38 vCPU-minutes."]}}